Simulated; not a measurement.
{"formula": "Ta2Te3S", "space_group": "P-6m2", "property": "band gap", "method": {"name": "HSE06, without phonons or spin–orbit coupling", "program": "dft", "known_error": "In our tests HSE06 left no gap in two magnets that are measured to have one of about 1 eV or more."}, "notes": ["The calculation keeps the crystal's symmetry, so it could miss a gap that needs orbitals or charges to order, or atoms to pair.", "Spin–orbit coupling, which is left out, can open a gap in a partly filled 4d or 5d shell.", "An atomic sphere holds only a third to three quarters of a 4d or 5d ion's spin.", "The remaining notes are on the crystal's structure and ground state.", "The magnetic orders were compared without spin–orbit coupling, which is strong on Ta, and can change which is lowest.", "r²SCAN+rVV10 can give a metal moments that are too large, or that the real one lacks, and can choose the wrong order."], "caution": "Some of these results are doubtful; see the notes after them.", "values": {"band_gap_eV": 0.0, "sizes_of_the_largest_moments_within_atomic_spheres_μB": {"Ta": 0.41}}, "structure": {"cell": {"a": 3.578, "c": 27.38}, "sites": [["Ta", "1a", 0, 0, 0], ["Ta", "1b", 0, 0, 0.5], ["Ta", "2h", "1/3", "2/3", 0.2391], ["Te", "2g", 0, 0, 0.1712], ["Te", "2g", 0, 0, 0.307], ["Te", "2h", "1/3", "2/3", 0.4321], ["S", "2h", "1/3", "2/3", 0.0542]], "relaxed_in": "r²SCAN+rVV10", "starting_structure": "a calculated one from the Alexandria database"}, "ground_state": {"method": "r²SCAN+rVV10", "program": "dft", "energy_above_hull_meV_per_atom": 89, "band_gap_eV": 0.0, "band_gap_with_spin_orbit_eV": 0.0, "magnetic_order": "ferromagnetic", "kind_of_order_is_decided_in_this_method": false}, "notes_on_the_results": {"notes": ["Neither spin has a gap at the Fermi level in HSE06.", "HSE06's state is the lower of two that were found with the d or f orbitals filled differently, by 4 meV per atom.", "The remaining notes are on the crystal's structure and ground state.", "The magnetic order is undecided, since the lowest states are too close to rank with confidence.", "Spin–orbit coupling takes the ground state's density of states at the Fermi level from 0.51 to 0.79 per eV per atom. So large a change may come from a sharp peak, and is then unreliable.", "Spin–orbit coupling takes the ground state's largest spin moment from 0.37 to 0.20 μB."]}, "run_times": {"this_property": ["HSE06 single point with band energies (12 atoms, 64 k-points, bands at 6 k-points, spin-polarised): 4.2 min on 16 vCPUs (Intel Xeon).", "HSE06 single point with band energies (12 atoms, 64 k-points, bands at 6 k-points, spin-polarised): 2.4 min on 32 vCPUs (Intel Xeon).", "PBEsol+U single point, 2 runs (12 atoms, 16 k-points, spin-polarised): 30 to 33 s each on 4 vCPUs (Intel Xeon).", "PBEsol+U search for the lowest filling of the orbitals (12 atoms, 16 k-points, spin-polarised, light settings): 4.6 min on 4 vCPUs (AMD EPYC).", "PBEsol+U single point, 2 runs (12 atoms, 16 k-points, spin-polarised): 13 to 16 s each on 4 vCPUs (AMD EPYC).", "Together these used 2.8 vCPU-hours."]}}